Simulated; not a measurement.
{"formula": "InSiTe3", "space_group": "P-31m", "property": "point defect", "of": {"defect": "interstitial H"}, "method": {"name": "HSE06 supercell at one k-point, with the atoms held where r²SCAN+rVV10 left them after a search in PBEsol, and corrected for its size", "program": "VASP 6.6.1, with our DFT code for the band gap and the permittivities, and pydefect 0.10.1 for the correction", "known_error": "Hydrogen's levels were 0.09 eV from measured ones on average in eight semiconductors."}, "notes": ["Charges from +1 to −1 were calculated, in a supercell of 50 atoms whose images lie 10.1 Å apart. There, at one mean-value k-point, away from Γ, VASP relaxed twelve defect structures with PBEsol, and then, with r²SCAN+rVV10, the best at each charge that the defect held. A relaxation stops, often at its first step in the second functional, once it is predicted to gain under 4 meV more in the first or 8 meV in the second, and that gain is counted. One that runs out of steps may have up to 50 meV left. The size correction (after Kumagai and Oba) uses a static permittivity of 9 to 21 by axis.", "Only its likeliest places were calculated, so a lower one may have been missed. Only the nearest neighbours are listed, so longer bonds may be left out.", "The remaining notes are on the crystal's structure and ground state.", "Without spin–orbit coupling, a narrow gap in r²SCAN+rVV10 of a compound of Sb, Te, Hg or Tl can be too wide as well as too narrow.", "With spin–orbit coupling a gap in r²SCAN+rVV10 is usually too narrow, so it needn't be nearer the real one than the gap without."], "caution": "Some of these results are doubtful; see the notes after them.", "structure": {"cell": {"a": 7.076, "c": 7.212}, "sites": [["In", "2c", "1/3", "2/3", 0], ["Si", "2e", 0, 0, 0.1602], ["Te", "6k", 0.3389, 0, 0.2627]], "relaxed_in": "r²SCAN+rVV10", "starting_structure": "a calculated one from the Materials Project"}, "values": {"host_band_gap_eV": 0.95, "stable_charges": [1, -1], "further_charges_may_be_stable": true, "transition_levels": [{"charges": "+1/-1", "above_valence_band_eV": 0.85, "below_conduction_band_eV": 0.1}]}, "ground_state": {"method": "r²SCAN+rVV10", "program": "our DFT code", "energy_above_hull_meV_per_atom": 0, "magnetic_order": "none"}, "notes_on_the_results": {"notes": ["VASP then ran HSE06 on three of the defect's structures and on the perfect cell, with the atoms held. Those are the states that were stable in r²SCAN or might become so, and the hybrid hasn't tested any other charge. The valence-band top is the perfect cell's highest level, moved by r²SCAN's step from its k-point to the true top, and the gap of 1.0 eV is HSE06's by our DFT code. These values leave out spin–orbit coupling, which narrows the ground state's gap by 0.10 eV.", "As the Fermi level rises through the gap, the defect's charge goes from +1 to −1. (+1/−1) lies 0.85 eV above the valence-band top and 0.10 eV below the conduction-band bottom. It takes more than one electron at once, but there the charge 0 lies 0.09 eV higher by a hydrogen-like estimate, so near that a negative U isn't shown.", "Counting from the valence-band top, the study from r²SCAN+rVV10's energies, in the same gap, has (+1/−1) at 0.81 eV.", "At a charge of +1, it has 1 Te at 1.70 Å. At a charge of −1, it has 1 Si at 1.49 Å.", "The level (+1/−1) lies so near the conduction-band bottom that the charge −1 may not be stable."]}, "run_times": {"this_property": ["Our DFT code, r²SCAN single point, 2 runs (10 atoms): 5 s (4×4×4 k-mesh) and 7 s (150 k-points) on 4 vCPUs (AMD EPYC).", "Our DFT code, r²SCAN single point with band energies (10 atoms, 81 k-points, bands at 66 k-points): 5 s on 16 vCPUs (AMD EPYC).", "Our DFT code, r²SCAN single point with band energies, 4 runs (10 atoms): from 6 s (4×4×4 k-mesh, bands at 4 k-points) to 8 s (81 k-points, bands at 33 k-points) on 4 vCPUs (AMD EPYC), summing to 29 s.", "Our DFT code, HSE06 single point with band energies (10 atoms, 4×4×4 k-mesh, bands at 3 k-points): 86 s on 16 vCPUs (AMD EPYC).", "Our DFT code, r²SCAN DFPT Γ-point phonons, permittivity and Born charges with their ground state (10 atoms, 81 k-points, 192-point k-mesh for the density and further k-points of its own for the field's response): 76 s on 16 vCPUs (AMD EPYC).", "pydefect, finite-size charge corrections, 14 runs: 3 s each on 4 vCPUs (AMD EPYC), summing to 42 s.", "Its runs, timed or not, include those on the perfect crystal, and the semilocal search for the defect's structures."]}}